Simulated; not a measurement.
{"material": "Ni(001) on SnO₂(110) (rutile structure)", "family": "metal films on oxides and halides", "design": {"metal": "Ni(001)", "substrate": "SnO2(110)"}, "interface": "Ni(001) on SnO₂(110) (rutile structure)", "metal_structure": "fcc", "model": "A clean film on a clean face, at 0 K. It is strained to a common cell with at least six of its atoms to a layer, and never to a smaller one or a multiple of that, even where the two lattices match, so it usually meets the face at many different sites. The work of adhesion is the work to part them, or twice the metal's surface energy if that is less. The contact angle follows from it by the Young–Dupré equation.", "method": "r²SCAN+rVV10 with PAW at 450 eV, in the DFT code. The learned potential PET-MAD searched for the face's reconstruction and the film's placing, and DFT relaxed the lowest that it found, with the ceramic's lower half held and the film's outer layers rigid. There is no dipole correction. Each material's crystal and surface energy, and an insulator's band edges, were calculated once beforehand, and aren't among this design's timed runs.", "check_against_measurements": {"summary": "The work of adhesion was compared with published wetting, mostly read at second hand (Harding 1970, Ogino 1973, Li 1992, Gladkikh 2015, and others). Nearly all is of liquid drops, whose works were divided by 0.78, the median ratio of the liquids' measured tensions to the calculated surface energies. On 46 pairs, changes were 0.73 J/m² off, against 0.84 for predicting none, but changes of substrate alone were no better than predicting none, and Fe, Co and Ni on silica came out about 1 J/m² too low. So the least change is supported only for a change of metal. A single contact angle, fitted to all pairs, does better, at 0.60. Pairs that reacted in the laboratory were left out, though some are allowed here, such as Ti on MgO. The angle was not scored, and the height and the barrier are unchecked. Three pairs that were found later, on Y₂O₃ and BaTiO₃, were missed by 0.4 to 0.6 J/m², and leave those figures nearly as they are. Only 16 of the listed crystals were compared, so the rest are unchecked, as are films of Sb, Bi and compounds.", "properties": {"work of adhesion": {"bar": "missed, with an error in a change of 0.73 J/m² where at most 0.45 was allowed, and 73% of signs right where 80% were needed", "least_change_taken_as_resolved": "0.8 J/m²"}}, "failed": {"a work of adhesion's change between two substrates": "an error in a change of 0.68 J/m², against a bar of 0.45 and 0.60 for predicting no change"}}, "warnings": ["A barrier below about 1 eV may be no barrier at all, since r²SCAN's Fermi level stops near its own conduction edge, which lies up to 0.8 eV below HSE06's.", "The pair was screened for reactions by a potential with no spin, which can miss this metal's."], "caution": "Some of these results are doubtful; see the notes after them.", "work_of_adhesion_J_per_m2": 2.04, "work_to_part_J_per_m2": 2.04, "work_to_part_before_sides_relax_J_per_m2": 2.98, "work_to_part_by_PET_MAD_J_per_m2": 1.6, "given_back_as_sides_relax_J_per_m2": {"film": 0.12, "ceramic": 0.83}, "contact_angle_degrees": 108, "metal_surface_energy_J_per_m2": 2.91, "ceramic_surface_energy_mean_of_both_faces_J_per_m2": 1.61, "first_layer_above_highest_ceramic_atom_angstrom": 1.5, "first_layer_to_nearest_ceramic_atom": {"Ni–O": {"least_angstrom": 1.9, "mean_angstrom": 2.45, "film_atoms": 15, "film_atoms_near_the_least": 8, "near_means_within_angstrom": 0.35}, "Ni–Sn": {"least_angstrom": 2.54, "mean_angstrom": 3.12, "film_atoms": 15, "film_atoms_near_the_least": 3, "near_means_within_angstrom": 0.35}}, "in_the_top_angstrom_of_a_cell_of_the_bare_face": "1 O", "area_angstrom2": 85.8, "film_principal_strains": [0.0178, -0.0641], "angle_as_laid_between_film_shortest_in_plane_bond_and_face_shortest_repeat_degrees": 22.8, "k_mesh": [4, 2, 1], "electron_barrier_with_HSE06_edges_eV": -0.02, "ceramic_HSE06_gap_on_its_mesh_eV": 2.92, "barrier_range_over_the_middle_atoms_eV": 1.34, "barrier_definition": "The bulk's HSE06 conduction edge, lined up on the electrostatic potential at the slab's middle atoms, less the slab's r²SCAN+rVV10 Fermi level. The range is the span of those atoms' line-ups. That span is between single sites of a thin, relaxed slab, and isn't the mean's error. In 173 test designs the innermost atoms alone moved the mean by at most about 0.25 eV.", "bulk_HSE06_and_r2SCAN_edges_seconds_on_16_CPUs": 33, "structure_relaxed_by_PET_MAD": {"cell_angstrom": [[-6.712, 3.197, 0.0], [-6.712, -9.592, 0.0], [0.0, 0.0, 27.158]], "elements": ["O", "O", "O", "O", "Sn", "Sn", "Sn", "Sn", "Sn", "Sn", "Sn", "Sn", "O", "O", "O", "O", "O", "O", "O", "O", "O", "O", "O", "O", "O", "O", "O", "O", "Sn", "Sn", "Sn", "Sn", "Sn", "Sn", "Sn", "Sn", "O", "O", "O", "O", "O", "O", "O", "O", "O", "O", "O", "O", "O", "O", "O", "O", "Sn", "Sn", "Sn", "Sn", "Sn", "Sn", "Sn", "Sn", "O", "O", "O", "O", "O", "O", "O", "O", "O", "O", "O", "O", "Ni", "Ni", "Ni", "Ni", "Ni", "Ni", "Ni", "Ni", "Ni", "Ni", "Ni", "Ni", "Ni", "Ni", "Ni", "Ni", "Ni", "Ni", "Ni", "Ni", "Ni", "Ni", "Ni", "Ni", "Ni", "Ni", "Ni", "Ni", "Ni", "Ni", "Ni", "Ni", "Ni", "Ni", "Ni", "Ni", "Ni", "Ni", "Ni", "Ni", "Ni", "Ni", "Ni", "Ni", "Ni", "Ni", "Ni", "Ni", "Ni", "Ni", "Ni", "Ni", "Ni", "Ni", "Ni", "Ni", "Ni", "Ni", "Ni", "Ni"], "positions_angstrom": [[-10.069, -6.395, 5.5], [-10.069, -3.197, 5.5], [-3.357, -0.0, 5.5], [-3.357, -3.197, 5.5], [-6.712, -6.395, 6.886], [-6.712, -3.198, 6.886], [-0.0, -0.0, 6.886], [-6.712, -0.0, 6.886], [-10.068, -4.796, 6.672], [-3.356, -4.796, 6.672], [-3.356, 1.599, 6.672], [-3.356, -1.599, 6.672], [-12.18, -4.796, 6.657], [-5.468, -4.796, 6.657], [-5.468, 1.598, 6.657], [-5.468, -1.599, 6.657], [-7.956, -4.796, 6.657], [-7.956, -1.599, 6.657], [-7.956, -7.994, 6.657], [-1.244, -1.599, 6.657], [-10.067, -6.395, 8.12], [-10.067, -3.198, 8.12], [-3.355, -0.0, 8.12], [-3.355, -3.198, 8.12], [-6.712, -6.395, 8.879], [-6.712, -3.197, 8.879], [-0.0, 0.0, 8.879], [-6.712, 0.0, 8.879], [-10.068, -6.395, 10.178], [-10.068, -3.197, 10.178], [-3.356, 0.0, 10.178], [-3.356, -3.197, 10.178], [-6.712, -4.796, 10.178], [-6.712, -1.599, 10.178], [-6.712, -7.994, 10.178], [-6.712, 1.599, 10.178], [-8.764, -4.796, 10.178], [-8.764, -1.599, 10.178], [-8.764, -7.994, 10.178], [-2.052, -1.599, 10.178], [-11.371, -4.796, 10.178], [-4.66, -4.796, 10.178], [-4.66, 1.599, 10.178], [-4.66, -1.599, 10.178], [-6.708, -6.392, 11.531], [-6.715, -3.196, 11.545], [-0.002, 0.0, 11.518], [-6.723, -0.003, 11.531], [-10.063, -6.366, 12.204], [-10.052, -3.178, 12.232], [-3.355, -0.026, 12.204], [-3.362, -3.218, 12.232], [-6.734, -6.409, 13.645], [-6.704, -3.196, 13.663], [0.0, 0.002, 13.587], [-6.686, 0.021, 13.642], [-10.066, -4.785, 13.463], [-3.354, -4.797, 13.501], [-3.355, 1.599, 13.39], [-3.356, -1.61, 13.462], [-12.087, -4.771, 13.515], [-5.392, -4.834, 13.59], [-5.369, 1.609, 13.434], [-5.387, -1.581, 13.503], [-8.033, -4.803, 13.523], [-8.027, -1.559, 13.624], [-8.053, -7.997, 13.442], [-1.336, -1.62, 13.517], [-10.141, -6.417, 14.818], [-9.86, -3.227, 14.869], [-3.293, 0.019, 14.819], [-3.585, -3.17, 14.866], [-13.434, -6.406, 16.099], [-15.602, -5.435, 16.156], [-15.37, -7.862, 16.48], [-16.176, -10.131, 16.432], [-17.431, -12.265, 16.428], [-18.224, -14.541, 16.476], [-17.979, -4.178, 16.151], [-17.762, -6.766, 16.364], [-18.519, -9.156, 16.204], [-19.672, -11.245, 16.278], [-20.369, -13.507, 16.268], [-13.22, -8.891, 16.265], [-13.93, -11.152, 16.268], [-21.8, -10.044, 16.219], [-22.539, -12.433, 16.37], [-10.734, -6.405, 18.21], [-13.029, -5.339, 18.196], [-13.863, -7.459, 18.198], [-14.71, -9.599, 18.134], [-15.66, -11.72, 18.107], [-16.582, -13.851, 18.118], [-15.212, -4.297, 18.16], [-16.16, -6.396, 18.211], [-17.024, -8.541, 18.115], [-17.948, -10.67, 18.105], [-18.893, -12.794, 18.134], [-18.392, -5.306, 18.158], [-19.21, -7.473, 18.083], [-20.159, -9.596, 18.026], [-21.107, -11.722, 18.091], [-12.328, -6.933, 19.925], [-14.566, -5.867, 19.925], [-15.46, -7.999, 19.925], [-16.355, -10.131, 19.925], [-17.25, -12.262, 19.925], [-18.145, -14.394, 19.925], [-16.803, -4.802, 19.925], [-17.698, -6.933, 19.925], [-18.593, -9.065, 19.925], [-19.488, -11.196, 19.925], [-20.382, -13.328, 19.925], [-13.223, -9.065, 19.925], [-14.118, -11.196, 19.925], [-21.725, -10.131, 19.925], [-22.62, -12.262, 19.925], [-10.762, -6.4, 21.658], [-12.999, -5.334, 21.658], [-13.894, -7.466, 21.658], [-14.789, -9.598, 21.658], [-15.684, -11.729, 21.658], [-16.579, -13.861, 21.658], [-15.237, -4.269, 21.658], [-16.131, -6.4, 21.658], [-17.026, -8.532, 21.658], [-17.921, -10.664, 21.658], [-18.816, -12.795, 21.658], [-18.369, -5.334, 21.658], [-19.264, -7.466, 21.658], [-20.159, -9.598, 21.658], [-21.054, -11.729, 21.658]]}, "structure_relaxed_by_DFT": {"cell_angstrom": [[-6.712, 3.197, 0.0], [-6.712, -9.592, 0.0], [0.0, 0.0, 27.158]], "elements": ["O", "O", "O", "O", "Sn", "Sn", "Sn", "Sn", "Sn", "Sn", "Sn", "Sn", "O", "O", "O", "O", "O", "O", "O", "O", "O", "O", "O", "O", "O", "O", "O", "O", "Sn", "Sn", "Sn", "Sn", "Sn", "Sn", "Sn", "Sn", "O", "O", "O", "O", "O", "O", "O", "O", "O", "O", "O", "O", "O", "O", "O", "O", "Sn", "Sn", "Sn", "Sn", "Sn", "Sn", "Sn", "Sn", "O", "O", "O", "O", "O", "O", "O", "O", "O", "O", "O", "O", "Ni", "Ni", "Ni", "Ni", "Ni", "Ni", "Ni", "Ni", "Ni", "Ni", "Ni", "Ni", "Ni", "Ni", "Ni", "Ni", "Ni", "Ni", "Ni", "Ni", "Ni", "Ni", "Ni", "Ni", "Ni", "Ni", "Ni", "Ni", "Ni", "Ni", "Ni", "Ni", "Ni", "Ni", "Ni", "Ni", "Ni", "Ni", "Ni", "Ni", "Ni", "Ni", "Ni", "Ni", "Ni", "Ni", "Ni", "Ni", "Ni", "Ni", "Ni", "Ni", "Ni", "Ni", "Ni", "Ni", "Ni", "Ni", "Ni", "Ni"], "positions_angstrom": [[-10.069, -6.395, 5.5], [-10.069, -3.197, 5.5], [-3.357, 0.0, 5.5], [-3.357, -3.197, 5.5], [-6.712, -6.395, 6.886], [-6.712, -3.198, 6.886], [-0.0, -0.0, 6.886], [-6.712, -0.0, 6.886], [-10.068, -4.796, 6.672], [-3.356, -4.796, 6.672], [-3.356, 1.599, 6.672], [-3.356, -1.599, 6.672], [-12.18, -4.796, 6.657], [-5.468, -4.796, 6.657], [-5.468, 1.598, 6.657], [-5.468, -1.599, 6.657], [-7.956, -4.796, 6.657], [-7.956, -1.599, 6.657], [-7.956, -7.994, 6.657], [-1.244, -1.599, 6.657], [-10.067, -6.395, 8.12], [-10.067, -3.198, 8.12], [-3.355, -0.0, 8.12], [-3.355, -3.198, 8.12], [-6.712, -6.395, 8.879], [-6.712, -3.197, 8.879], [-0.0, 0.0, 8.879], [-6.712, 0.0, 8.879], [-10.068, -6.395, 10.178], [-10.068, -3.197, 10.178], [-3.356, 0.0, 10.178], [-3.356, -3.197, 10.178], [-6.712, -4.796, 10.178], [-6.712, -1.599, 10.178], [-6.712, -7.994, 10.178], [-6.712, 1.599, 10.178], [-8.764, -4.796, 10.178], [-8.764, -1.599, 10.178], [-8.764, -7.994, 10.178], [-2.052, -1.599, 10.178], [-11.371, -4.796, 10.178], [-4.66, -4.796, 10.178], [-4.66, 1.599, 10.178], [-4.66, -1.599, 10.178], [-6.706, -6.391, 11.511], [-6.714, -3.196, 11.518], [-0.0, 0.0, 11.499], [-6.722, -0.004, 11.512], [-10.067, -6.368, 12.187], [-10.054, -3.175, 12.215], [-3.351, -0.026, 12.186], [-3.357, -3.222, 12.215], [-6.733, -6.409, 13.651], [-6.704, -3.198, 13.617], [0.0, 0.002, 13.587], [-6.689, 0.018, 13.65], [-10.067, -4.784, 13.453], [-3.354, -4.797, 13.504], [-3.356, 1.599, 13.38], [-3.356, -1.611, 13.452], [-12.085, -4.768, 13.518], [-5.39, -4.827, 13.573], [-5.37, 1.598, 13.428], [-5.389, -1.589, 13.493], [-8.033, -4.799, 13.509], [-8.029, -1.571, 13.61], [-8.053, -7.991, 13.433], [-1.338, -1.626, 13.52], [-10.134, -6.418, 14.786], [-9.868, -3.237, 14.84], [-3.3, 0.02, 14.787], [-3.572, -3.159, 14.837], [-13.434, -6.403, 16.132], [-15.597, -5.422, 16.169], [-15.353, -7.844, 16.505], [-16.202, -10.127, 16.463], [-17.397, -12.264, 16.457], [-18.236, -14.55, 16.503], [-17.982, -4.183, 16.165], [-17.729, -6.736, 16.402], [-18.513, -9.115, 16.239], [-19.631, -11.248, 16.349], [-20.39, -13.506, 16.354], [-13.196, -8.887, 16.355], [-13.965, -11.147, 16.329], [-21.796, -10.084, 16.253], [-22.569, -12.46, 16.408], [-10.747, -6.404, 18.238], [-13.021, -5.334, 18.236], [-13.86, -7.466, 18.237], [-14.715, -9.605, 18.169], [-15.659, -11.723, 18.145], [-16.575, -13.86, 18.138], [-15.218, -4.287, 18.216], [-16.136, -6.395, 18.238], [-17.022, -8.529, 18.136], [-17.936, -10.667, 18.145], [-18.877, -12.786, 18.17], [-18.374, -5.316, 18.214], [-19.198, -7.476, 18.132], [-20.153, -9.595, 18.066], [-21.111, -11.716, 18.142], [-12.322, -6.932, 19.974], [-14.56, -5.866, 19.974], [-15.455, -7.998, 19.974], [-16.35, -10.129, 19.974], [-17.244, -12.261, 19.974], [-18.139, -14.392, 19.974], [-16.797, -4.8, 19.974], [-17.692, -6.932, 19.974], [-18.587, -9.063, 19.974], [-19.482, -11.195, 19.974], [-20.377, -13.327, 19.974], [-13.217, -9.063, 19.974], [-14.112, -11.195, 19.974], [-21.719, -10.129, 19.974], [-22.614, -12.261, 19.974], [-10.756, -6.399, 21.707], [-12.994, -5.333, 21.707], [-13.888, -7.465, 21.707], [-14.783, -9.596, 21.707], [-15.678, -11.728, 21.707], [-16.573, -13.86, 21.707], [-15.231, -4.267, 21.707], [-16.126, -6.399, 21.707], [-17.021, -8.53, 21.707], [-17.916, -10.662, 21.707], [-18.81, -12.794, 21.707], [-18.363, -5.333, 21.707], [-19.258, -7.465, 21.707], [-20.153, -9.596, 21.707], [-21.048, -11.728, 21.707]]}, "notes_on_the_results": {"known_limit": "The size of a negative barrier is unsure. Such a value says only that this method finds no barrier, with r²SCAN+rVV10's Fermi level above even HSE06's bulk conduction edge. Electrons can then enter the ceramic and bend its bands over 1 to 3 nm, so the value depends on the depth at which it's read, which here is the middle of a thin slab. On TiO₂ and titanates, and less so on NaTaO₃ and WO₃, a negative value may come more from the line-up than from bending, as it depends on which atoms place the edge. Which atoms place the edge correctly wasn't established.", "warnings": ["The first layer's atoms have moved sideways against one another by 0.5 Å in rms, so that layer has turned or rearranged under the rest of the film, and the results are for that structure. In PET-MAD this placing takes 1.60 J/m² to part, against a median of 1.57 for all 16."]}, "run_times": ["search of a film's placings with PET-MAD (132 atoms): 166 s on 16 vCPUs (AMD EPYC).", "r²SCAN+rVV10 relaxation of a slab (132 atoms): 350 s on 60 vCPUs (AMD EPYC).", "r²SCAN+rVV10 relaxation of a slab, 4 runs (60 to 72 atoms): 31 to 820 s each on 16 vCPUs (AMD EPYC, Intel Xeon).", "r²SCAN+rVV10 levels of a slab (132 atoms): 100 s on 60 vCPUs (AMD EPYC)."]}